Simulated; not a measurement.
{"formula": "Sr6ScAl(BO3)6", "space_group": "R-3", "property": "Seebeck coefficient against doping and temperature", "of": {"carriers": "holes"}, "method": {"name": "Boltzmann equation at a constant relaxation time, on HSE06's bands with spin–orbit coupling, as our own script fitted them to its levels and r²SCAN's", "program": "The DFT code and BoltzTraP2 26.3.1", "known_error": "In our only tests with gaps over 1 eV in r²SCAN, on three oxides and TiCoSb, whose gaps reach 2.2 eV, it fell short of all 14 measured coefficients, typically by a third."}, "notes": ["BoltzTraP2 interpolated the bands from 22 k-points that symmetry leaves distinct, and misses further points near the edges by about 3 meV.", "Each mass is that of one parabolic band with as many holes and the same conductivity or Seebeck coefficient.", "The values without an axis are for grains of all orientations side by side.", "While one sign of carrier conducts, the coefficient depends on how the relaxation time changes with energy, and not on its length. The second set of values has scattering in proportion to the density of states, which in doped crystals missed measurements by more, nearly always falling short, and sometimes had the wrong sign.", "Doping only moves the Fermi level in the static crystal's bands, which is crude at 10²¹ per cm³. Phonon drag and polarons are left out, and whether the crystal can be so doped or so heated isn't calculated.", "The remaining notes are on the crystal's structure and ground state.", "The gap in r²SCAN is typically 20 to 30% too narrow, by our tests."], "caution": "Some of these results are doubtful; see the notes after them.", "structure": {"cell": {"a": 12.04, "c": 9.002}, "sites": [["Sr", "18f", 0.0401, 0.4727, 0.305], ["Sc", "3a", 0, 0, 0], ["Al", "3b", 0, 0, 0.5], ["B", "18f", 0.056, 0.1864, 0.2388], ["O", "18f", 0.0108, 0.2643, 0.1914], ["O", "18f", 0.0279, 0.8754, 0.1428], ["O", "18f", 0.0439, 0.1501, 0.3862]], "relaxed_in": "r²SCAN", "starting_structure": "a calculated one from the Materials Cloud three-dimensional crystals database, as copied in the data set Massive Atomic Diversity"}, "values": {"net_doping_per_cm3": [1e+18, 1e+19, 1e+20, 1e+21], "seebeck_coefficient_microvolt_per_K": {"300 K": [791, 592, 394, 196], "600 K": [844, 645, 447, 248], "900 K": [870, 672, 473, 274]}, "seebeck_coefficient_with_scattering_by_density_of_states_microvolt_per_K": {"300 K": [789, 591, 392, 197], "600 K": [849, 651, 452, 255], "900 K": [889, 691, 492, 295]}, "seebeck_coefficient_by_axis_microvolt_per_K": {"a": {"300 K": [794, 596, 397, 200], "600 K": [845, 646, 448, 249], "900 K": [871, 673, 474, 275]}, "c": {"300 K": [786, 587, 389, 189], "600 K": [842, 643, 445, 247], "900 K": [868, 670, 471, 272]}}, "conductivity_over_relaxation_time_1e18_per_ohm_m_s": {"300 K": [0.0013, 0.013, 0.13, 1.2], "600 K": [0.00085, 0.0085, 0.084, 0.8], "900 K": [0.00065, 0.0065, 0.065, 0.62]}, "conductivity_over_relaxation_time_by_axis_1e18_per_ohm_m_s": {"a": {"300 K": [0.0012, 0.012, 0.12, 1.1], "600 K": [0.00079, 0.0079, 0.078, 0.75], "900 K": [0.00061, 0.006, 0.06, 0.58]}, "c": {"300 K": [0.0015, 0.015, 0.15, 1.4], "600 K": [0.00097, 0.0097, 0.096, 0.91], "900 K": [0.00074, 0.0074, 0.073, 0.7]}}, "fermi_level_below_the_valence_band_top_eV": {"300 K": [-0.2, -0.14, -0.08, -0.01], "600 K": [-0.43, -0.32, -0.2, -0.07], "900 K": [-0.68, -0.5, -0.33, -0.14]}, "conductivity_mass_in_electron_masses": {"300 K": [22, 22, 22, 24], "600 K": [33, 33, 33, 35], "900 K": [43, 43, 44, 45]}, "seebeck_mass_in_electron_masses": {"300 K": [10, 10, 9.9, 9.2], "600 K": [7.5, 7.5, 7.5, 7.2], "900 K": [6.2, 6.2, 6.1, 5.9]}, "highest_power_factor_over_relaxation_time_1e10_W_per_m_K2_s": {"300 K": 4.5, "600 K": 4.9, "900 K": 4.7}, "doping_at_that_power_factor_per_cm3": {"300 K": 1e+21, "600 K": 1e+21, "900 K": 1e+21}, "seebeck_coefficient_at_that_power_factor_microvolt_per_K": {"300 K": 196, "600 K": 248, "900 K": 274}, "gap_of_these_bands_eV": 6.89}, "ground_state": {"method": "r²SCAN", "program": "dft", "energy_above_hull_meV_per_atom": 0, "magnetic_order": "none"}, "notes_on_the_results": {"notes": ["The holes are so heavy that they may hop rather than move in bands, which the calculation assumes.", "The bands are r²SCAN's, corrected by a fit to HSE06's own levels at 27 k-points. Near the edges the fit misses a point that is left out of it by about 10 meV, on average.", "The bands have a gap of 6.89 eV, against a gap of 5.38 eV in r²SCAN with spin–orbit coupling.", "Within 0.3 eV of their top, the valence bands have maxima at the zone-boundary point k = (0, 1, 0.5) (one valley), at the zone-boundary point k = (0, 1, 0.5) (one valley, 0.02 eV lower), at a point near k = (0, 0.02, 0.33) (2 valleys, 0.06 eV lower), at a point near k = (0.05, 0.53, 0.57) (one valley, 0.17 eV lower) and further off at other points. Here k is in the reciprocal axes of the conventional cell. Near the conduction band's bottom the fit misses one of HSE06's own levels by 67 meV. Valleys with a barrier of under 15 meV between them count as one.", "The highest power factor is sought among the dopings of 10¹⁷ to 10²¹ per cm³ that give the coefficient the carriers' own sign, and leave the Fermi level within 0.5 eV of the gap. At 300, 600 and 900 K it is still rising at one of those limits."]}, "run_times": {"this_property": ["r²SCAN+SOC single point with band energies, 4 runs (32 atoms, 3×3×3 k-mesh): from 14 s (bands at 4 k-points) to 44 s (bands at 43 k-points) on 16 vCPUs (AMD EPYC), summing to 1.7 min.", "Gaussian-process model of a hybrid's correction to the bands, 3 runs: 2 s each on 4 vCPUs (AMD EPYC), summing to 6 s.", "HSE06+SOC single point with band energies, 4 runs (32 atoms, 3×3×3 k-mesh, light settings): from 3.8 min (bands at 3 k-points) to 4.0 min (bands at 6 k-points) on 16 vCPUs (AMD EPYC), summing to 16 min.", "BoltzTraP2, band interpolation and Boltzmann transport (32 atoms, 24 bands, 22 irreducible k-points): 5 s on 4 vCPUs (AMD EPYC).", "BoltzTraP2, band interpolation and search for valleys (32 atoms, 24 bands, 22 irreducible k-points): 4 s on 4 vCPUs (AMD EPYC).", "Together these used 4.6 vCPU-hours."]}}